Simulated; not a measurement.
{"formula": "Rb3Tl2InI6", "space_group": "C2/m", "property": "orbital make-up of the electronic states", "method": {"name": "r²SCAN+rVV10, with Löwdin's projections of the states", "program": "our DFT code", "known_error": "In our tests on 61 crystals, our DFT code and VASP agreed within 0.05 eV on a centre and 1 point on a share nine times in ten, but another choice of orbitals often changes a share by 10 to 60% of itself, and typically moves a centre by 0.1 eV, or by 0.3 for an early metal's d and 0.7 for a metal's p."}, "notes": ["Our DFT code projects the states on free atoms' orbitals, made orthogonal by Löwdin's method, and our own script averages over energy, so counts and shares are approximate.", "A shell's centre is the mean energy of the middle 80% of its filled states, over all its element's atoms, and its marks are the means around their 10% and 90% points. Its count includes its share of the bonds, so a formally empty shell has one too.", "Energies are from the valence-band top, and states are counted down to −17 eV. A shell may have gaps between its marks, so its centre is a mean and needn't be a level. Weight in a distant band can pull a mark far out, and the centre too.", "The shares of the highest filled and the lowest empty state are means over any states that are degenerate with them. Those within 0.3 eV can differ, since a flatter band nearby can outweigh that state.", "The rest of the states lies in shells that aren't named, such as most elements' outer s, or in no orbital, as between the atoms. Most metals' empty p shells aren't projected on, so their neighbours' counts and shares take in part of that weight.", "These states are calculated without spin–orbit coupling, which would split I 5p, In 5p, Rb 4p and Tl 6p.", "The remaining notes are on the crystal's structure and ground state.", "Without spin–orbit coupling, the gap in r²SCAN+rVV10 of a halide of Tl or Pb is typically about 10% too narrow.", "With spin–orbit coupling a gap in r²SCAN+rVV10 is usually too narrow, so it needn't be nearer the real one than the gap without."], "structure": {"cell": {"a": 21.99, "b": 5.034, "c": 10.093, "beta": 103.51}, "sites": [["Rb", "2a", 0, 0, 0], ["Rb", "4i", 0.3332, 0, 0.6666], ["Tl", "4i", 0.3335, 0, 0.1669], ["In", "2c", 0, 0, 0.5], ["I", "4i", 0.1636, 0, 0.5894], ["I", "4i", 0.1692, 0, 0.0771], ["I", "4i", 0.4976, 0, 0.2577]], "relaxed_in": "r²SCAN+rVV10", "starting_structure": "a calculated one from the Alexandria database"}, "values": {"filled_shells": {"Rb 4p": {"electrons_per_atom": 6.0, "centre_eV": -10.38, "lower_mark_eV": -10.5, "upper_mark_eV": -10.3}, "Tl 6s": {"electrons_per_atom": 2.0, "centre_eV": -4.1, "lower_mark_eV": -4.8, "upper_mark_eV": -0.6}, "Tl 6p": {"electrons_per_atom": 0.9, "centre_eV": null, "lower_mark_eV": null, "upper_mark_eV": -1.5}, "In 5s": {"electrons_per_atom": 2.0, "centre_eV": -2.41, "lower_mark_eV": -3.8, "upper_mark_eV": 0.0}, "In 5p": {"electrons_per_atom": 0.9, "centre_eV": null, "lower_mark_eV": null, "upper_mark_eV": -1.6}, "I 5p": {"electrons_per_atom": 5.5, "centre_eV": -1.54, "lower_mark_eV": -2.6, "upper_mark_eV": -0.8}}, "shares_within_0.3_eV_of_the_valence_band_top_percent": {"I 5p": 59, "In 5s": 38, "the rest": 3}, "shares_within_0.3_eV_of_the_conduction_band_bottom_percent": {"Tl 6p": 43, "In 5p": 28, "I 5p": 3, "the rest": 26}, "shares_of_the_highest_filled_state_percent": {"I 5p": 60, "In 5s": 38, "the rest": 2}, "shares_of_the_lowest_empty_state_percent": {"Tl 6p": 41, "In 5p": 25, "the rest": 33}}, "ground_state": {"method": "r²SCAN+rVV10", "program": "our DFT code", "energy_above_hull_meV_per_atom": 27, "magnetic_order": "none"}, "notes_on_the_results": {"notes": ["Part of Tl 6p lies far down, among the s bands, which pull its lower mark down to −11.8 eV, and can pull its centre too, which comes out at −3.28 eV, so neither is given as a value.", "Part of In 5p lies far down, among the s bands, which pull its lower mark down to −11.8 eV, and can pull its centre too, which comes out at −3.12 eV, so neither is given as a value.", "The highest energy at which Rb 4p holds most of the states is −10.18 eV, and the next band begins 5.35 eV above that."]}, "run_times": {"this_property": ["Our DFT code, r²SCAN+rVV10 single point with density of states (12 atoms, 75 k-points, 864-point k-mesh for the density of states): 2.9 min on 16 vCPUs (Intel Xeon)."]}}